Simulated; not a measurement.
{"formula": "Ba2RhPdIn4", "space_group": "Amm2", "property": "orbital make-up of the electronic states", "method": {"name": "r²SCAN, with Löwdin's projections of the states", "program": "our DFT code", "known_error": "In our tests on 61 crystals, our DFT code and VASP agreed within 0.05 eV on a centre and 1 point on a share nine times in ten, but another choice of orbitals often changes a share by 10 to 60% of itself, and typically moves a centre by 0.1 eV, or by 0.3 for an early metal's d and 0.7 for a metal's p."}, "notes": ["Our DFT code projects the states on free atoms' orbitals, made orthogonal by Löwdin's method, and our own script averages over energy, so counts and shares are approximate.", "A shell's centre is the mean energy of the middle 80% of its filled states, over all its element's atoms, and its marks are the means around their 10% and 90% points. Its count includes its share of the bonds, so a formally empty shell has one too.", "Energies are from the Fermi level, and states are counted down to −12 eV, or −17 for Ba 5p, In 5s and In 5p. A shell may have gaps between its marks, so its centre is a mean and needn't be a level. Weight in a distant band can pull a mark far out, and the centre too.", "Densities of states are of both spins, and are converged to about 5%, except beside narrow peaks and in dips. Those at the Fermi level are averaged over about 0.1 eV, so beside a steep edge they take in its tail.", "The rest of the states lies in shells that aren't named, such as most elements' outer s, or in no orbital, as between the atoms. Most metals' empty p shells aren't projected on, so their neighbours' counts and shares take in part of that weight.", "The empty d shell of Ba is projected on for the shares, and not for the counts.", "The d shell of Ba is wide enough to take in part of the neighbours' states, so its weight at the Fermi level can be too high.", "These states are calculated without spin–orbit coupling, which would split Ba 5p and In 5p."], "values": {"filled_shells": {"Ba 5p": {"electrons_per_atom": 5.9, "centre_eV": -13.83, "lower_mark_eV": -14.1, "upper_mark_eV": -13.3}, "Rh 4d": {"electrons_per_atom": 8.6, "centre_eV": -1.94, "lower_mark_eV": -3.3, "upper_mark_eV": -0.9}, "Pd 4d": {"electrons_per_atom": 9.4, "centre_eV": -3.08, "lower_mark_eV": -4.1, "upper_mark_eV": -2.1}, "In 5s": {"electrons_per_atom": 1.3, "centre_eV": -5.55, "lower_mark_eV": -7.6, "upper_mark_eV": -1.8}, "In 5p": {"electrons_per_atom": 2.3, "centre_eV": -2.46, "lower_mark_eV": -7.1, "upper_mark_eV": -0.4}}, "states_at_the_fermi_level_per_eV_per_atom": 0.45, "mean_states_per_eV_per_atom_in_ranges_from_the_fermi_level": {"−1.5 to 0 eV": 0.61, "−0.3 to 0 eV": 0.45, "0 to 0.3 eV": 0.41, "0 to 1.5 eV": 0.45}, "shares_at_the_fermi_level_percent": {"In 5p": 47, "Ba 5d": 20, "Rh 4d": 15, "In 5s": 7, "Pd 4d": 4, "the rest": 8}, "states_at_the_fermi_level_per_eV_per_atom_of_its_element": {"Ba 5d": 0.37, "Rh 4d": 0.52, "Pd 4d": 0.14, "In 5s": 0.059, "In 5p": 0.42}}, "structure": {"cell": {"a": 8.033, "b": 4.583, "c": 11.589}, "sites": [["Ba", "2a", 0, 0, 0], ["Ba", "2b", 0.5, 0, 0.0965], ["Rh", "2a", 0, 0, 0.2623], ["Pd", "2b", 0.5, 0, 0.8263], ["In", "4c", 0.1897, 0, 0.7161], ["In", "4c", 0.3027, 0, 0.3792]], "relaxed_in": "r²SCAN", "starting_structure": "a calculated one from the Open Quantum Materials Database"}, "ground_state": {"method": "r²SCAN", "program": "our DFT code", "energy_above_hull_meV_per_atom": 0, "magnetic_order": "none"}, "notes_on_the_results": {"notes": ["Within 1.5 eV of the Fermi level the density of states, per eV and atom and averaged over about 0.1 eV, is highest (0.83) at −1.20 eV. Within 1.5 eV of the Fermi level it is lowest (0.37) at +1.20 eV."]}, "run_times": {"this_property": ["Our DFT code, r²SCAN single point with density of states, 2 runs (8 atoms, 320 k-points, 2,048-point k-mesh for the density of states): 66 to 84 s each on 16 vCPUs.", "Of these, the runs added for the analysis of the shells (methods run: r²SCAN) used 18 vCPU-minutes.", "Of these, the runs added for the analysis of the Fermi level (methods run: r²SCAN) used 22 vCPU-minutes.", "A calculation may also rest on runs that weren't added for it."]}}